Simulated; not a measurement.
{"formula": "NaPuF4", "space_group": "P4/mmm", "property": "band gap", "method": {"name": "HSE06, without phonons or spin–orbit coupling", "program": "dft", "known_error": "We have no test on such magnets, and in our tests on four magnetic dioxides of actinides HSE06 missed the measured gap by 0.3 eV on average."}, "notes": ["Whether the gap is direct is judged in the zone of the magnetic cell, which is twice as large as the crystal's primitive cell and folds its bands.", "HSE06 with spin–orbit coupling isn't set up here for magnets.", "Spin–orbit coupling, which is left out, splits a partly filled f shell, and may change this gap markedly.", "The remaining notes are on the crystal's structure and ground state.", "A partly filled 5f shell has several states in r²SCAN, and a calculation can end in one that is up to 0.1 eV per atom above the lowest, with another gap and another ranking of the magnetic orders.", "r²SCAN puts the filled 5f levels of plutonium too high and the empty ones too low, so the real gap may be much wider than r²SCAN's, as it was by 1.5 to 2 eV in our tests of three dioxides.", "r²SCAN can choose the wrong magnetic order, or give one to a crystal that really has none."], "caution": "Some of these results are doubtful; see the notes after them.", "structure": {"cell": {"a": 3.946, "c": 5.547}, "sites": [["Na", "1a", 0, 0, 0], ["Pu", "1d", 0.5, 0.5, 0.5], ["F", "4i", 0, 0.5, 0.259]], "relaxed_in": "r²SCAN", "starting_structure": "a calculated one from the Alexandria database"}, "values": {"band_gap_eV": 3.51, "gap_type": "indirect", "least_direct_gap_eV": 3.62, "band_gap_with_spin_orbit_eV": null}, "ground_state": {"method": "r²SCAN", "program": "dft", "energy_above_hull_meV_per_atom": 10, "band_gap_eV": 0.8, "magnetic_order": "antiferromagnetic"}, "notes_on_the_results": {"notes": ["HSE06's state is the lower of two that were found with the d or f orbitals filled differently, by 2 meV per atom.", "The remaining notes are on the crystal's structure and ground state.", "The ground state's moments on plutonium are the spins alone, without the orbital moments that spin–orbit coupling brings. The real moments on plutonium, and their order, may be quite different, or they may vanish.", "In its magnetic order, a distortion strains the crystal by up to 1.0%, which is averaged out in the structure that is given."]}, "run_times": {"this_property": ["HSE06 single point with band energies, 2 runs (12 atoms, 54 k-points, bands at 6 k-points, spin-polarised): 3.1 to 3.4 min each on 16 vCPUs (Intel Xeon).", "PBEsol+U single point, 2 runs (12 atoms, 18 k-points, spin-polarised): 9 to 22 s each on 4 vCPUs (Intel Xeon).", "PBEsol+U search for the lowest filling of the orbitals (12 atoms, 18 k-points, spin-polarised, light settings): 40 s on 4 vCPUs (AMD EPYC).", "Together these used 1.8 vCPU-hours."]}}